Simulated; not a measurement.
{"formula": "CuTe", "space_group": "Pmmn", "property": "electric field gradients and quadrupole couplings", "method": {"name": "r²SCAN+rVV10", "program": "dft", "known_error": "In our tests on 74 crystals, 83 quadrupole couplings of various elements lay typically 10% from the measured ones, and within 25% four times in five, though small ones can be far off."}, "notes": ["The gradients are for atoms at rest. Vzz is the tensor's principal value of largest size. A coupling is the size of eQVzz/h, for the isotope's tabulated quadrupole moment Q (Stone, IAEA, INDC(NDS)-0833, 2021).", "Spin–orbit coupling is left out, which can move the gradients at and beside Te. In our tests it moved some heavy elements' by next to nothing, and Bi's in Bi₂Se₃ by over half."], "caution": "Some of these results are doubtful; see the notes after them.", "structure": {"origin_choice": 2, "cell": {"a": 3.239, "b": 3.969, "c": 7.063}, "sites": [["Cu", "2a", 0.25, 0.25, 0.0349], ["Te", "2b", 0.25, 0.75, 0.2694]], "relaxed_in": "r²SCAN+rVV10", "starting_structure": "a measured one from the Crystallography Open Database"}, "values": {"sites": {"Cu": {"Vzz_1e21_V_per_m2": -1.86, "asymmetry": 0.1, "Vzz_axis": "along b", "isotope": "63Cu", "quadrupole_coupling_size_MHz": 9.91, "highest_NQR_line_MHz": 4.96}, "Te": {"Vzz_1e21_V_per_m2": 30.4, "asymmetry": 0.09}}}, "ground_state": {"method": "r²SCAN+rVV10", "program": "dft", "energy_above_hull_meV_per_atom": 0, "magnetic_order": "none"}, "notes_on_the_results": {"notes": ["By Löwdin's projections, Cu's d orbitals hold 9.78 electrons, and dxy + dx²−y² − (dxz + dyz)/2 − dz² is +0.01, with z along the axis of Vzz. These counts move charge from anions to cations, so they compare only between sites with like neighbours, and to about 0.03 electron. A positive imbalance makes Vzz more positive, but uneven p orbitals, which aren't counted, often outweigh it.", "At Te, a coarser mesh of k-points may change the gradient by up to a quarter, or by 0.04 × 10²¹ V/m² where it is small."]}, "run_times": {"this_property": ["r²SCAN+rVV10 single point with electric field gradients, 2 runs (4 atoms): 10 s (4,320 k-points) and 19 s (10,472 k-points) on 16 vCPUs (AMD EPYC).", "r²SCAN+rVV10 single point (4 atoms, 2,310 k-points): 8 s on 16 vCPUs (AMD EPYC).", "Together these used 9.9 vCPU-minutes."]}}